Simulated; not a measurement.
{"formula": "MnAuGa", "space_group": "P-6m2", "property": "Bader charges", "method": {"name": "r²SCAN, with Bader's analysis of the density", "program": "our DFT code", "known_error": "In our tests on over 100 crystals, our DFT code's and VASP's mean charges of an element differed by 0.01 e in the median, and by about 0.3 e at most, in perchlorates, where our DFT code's match a calculation with all the electrons."}, "notes": ["A Bader charge is not an oxidation state: in a salt it's usually smaller, and in an alloy it also counts how the atoms share the space.", "Our own script averages the atoms' charges, and gives any maximum of the density on a bond between two like atoms of a non-metal or metalloid to those atoms.", "Electrons between the atoms, as in an electride, count as an atom's unless the density has a maximum there.", "The values leave out spin–orbit coupling.", "The remaining notes are on the crystal's structure and ground state.", "r²SCAN can give a metal moments that are too large, or that the real one lacks, and can choose the wrong order.", "r²SCAN's large moments on Mn made several metals' volumes over 5% too large in our tests."], "values": {"mean_charges_e": {"Mn": 0.86, "Au": -1.02, "Ga": 0.16}, "mean_basin_volumes_Å3": {"Mn": 12.5, "Au": 21.8, "Ga": 15.3}}, "structure": {"cell": {"a": 4.372, "c": 2.993}, "sites": [["Mn", "1a", 0, 0, 0], ["Au", "1d", "1/3", "2/3", 0.5], ["Ga", "1f", "2/3", "1/3", 0.5]], "relaxed_in": "r²SCAN", "starting_structure": "a calculated one from the Alexandria database"}, "ground_state": {"method": "r²SCAN", "program": "our DFT code", "energy_above_hull_meV_per_atom": 41, "magnetic_order": "antiferromagnetic"}, "run_times": {"this_property": ["Our DFT code, r²SCAN single point with Bader charges (12 atoms, 1,536 k-points, spin-polarised): 43 s on 16 vCPUs (AMD EPYC)."]}}